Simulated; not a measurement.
{"formula": "Cr3Ti4(PO4)6", "space_group": "P-1", "property": "band gap and magnetic moments under pressure", "method": {"name": "r²SCAN+U (U = 1 eV on Cr and 1.4 eV on Ti), from cells of slightly less and more volume with the shape and atoms relaxed, at 0 K", "program": "dft", "known_error": "In our tests of r²SCAN on nine mostly stiff crystals without moments, the gap's dE/d ln V was on average 1.0 eV from the measured one and its dE/dP 7 meV per GPa, though a soft crystal's error per GPa can be many times that, and those tests say nothing of a magnet's slopes."}, "notes": ["The remaining notes are on the crystal's structure and ground state.", "In our tests on oxides, the gap in r²SCAN with a U missed measured ones by 0.5 eV on average, and was about as often too wide as too narrow.", "r²SCAN+U can choose the wrong magnetic order, or give one to a crystal that really has none."], "caution": "Some of these results are doubtful; see the notes after them.", "structure": {"cell": {"a": 6.38, "b": 8.105, "c": 9.475, "alpha": 105.95, "beta": 106.82, "gamma": 101.64}, "sites": [["Cr", "1a", 0, 0, 0], ["Cr", "2i", 0.2589, 0.8023, 0.2663], ["Ti", "2i", 0.0365, 0.7079, 0.5176], ["Ti", "2i", 0.3887, 0.4584, 0.1202], ["P", "2i", 0.1012, 0.5997, 0.84], ["P", "2i", 0.2259, 0.1412, 0.7698], ["P", "2i", 0.4107, 0.2412, 0.3784], ["O", "2i", 0.0241, 0.1924, 0.6714], ["O", "2i", 0.0823, 0.5583, 0.666], ["O", "2i", 0.1247, 0.7914, 0.9266], ["O", "2i", 0.1167, 0.5286, 0.1618], ["O", "2i", 0.1988, 0.9452, 0.698], ["O", "2i", 0.2221, 0.189, 0.9398], ["O", "2i", 0.2601, 0.2958, 0.471], ["O", "2i", 0.308, 0.5415, 0.9228], ["O", "2i", 0.3011, 0.048, 0.2625], ["O", "2i", 0.3498, 0.7284, 0.5025], ["O", "2i", 0.4341, 0.3611, 0.2793], ["O", "2i", 0.4567, 0.2581, 0.7746]], "relaxed_in": "r²SCAN+U (U = 1 eV on Cr and 1.4 eV on Ti)", "starting_structure": "a calculated one from the Materials Project"}, "values": {"gap_slope_with_pressure_meV_per_GPa": null, "gap_slope_with_log_volume_eV": null, "least_direct_gap_slope_with_log_volume_eV": null, "log_moment_slope_with_log_volume": 0.13, "hydrostatic_bulk_modulus_GPa": 119}, "ground_state": {"method": "r²SCAN+U", "program": "dft", "energy_above_hull_meV_per_atom": 21, "band_gap_eV": 1.55, "magnetic_order": "antiferromagnetic"}, "notes_on_the_results": {"notes": ["With 2% less and more volume (steps of 0.02 in ln V), and the shape and atoms relaxed, in the same magnetic order, the pressure changes by +2.45 and −2.30 GPa, which is a bulk modulus of 119 GPa. Each 1% of volume changes a by 0.20%, b by 0.27% and c by 0.42%, and the angles too.", "The r²SCAN+U gap changes by −102 meV when squeezed and by +75 meV when stretched. Those make no single slope. The squeezed side alone gives a dE/d ln V of 5.11 eV and the stretched side 3.77, and neither counts as a result.", "The least direct gap changes by −102 meV when squeezed and by +81 meV when stretched. Those make no single slope. The squeezed side alone gives a dE/d ln V of 5.08 eV and the stretched side 4.06, and neither counts as a result.", "The integral of the spin density's size, which is 0.44 μB per atom, changes by −0.27% when squeezed and by +0.27% when stretched, so d ln m/d ln V is 0.13."]}, "run_times": {"this_property": ["r²SCAN+U relaxation in a fixed cell, 9 runs (74 atoms, 48 k-points, spin-polarised): from 1.8 min (1 step) to 11 min (6 steps) on 16 vCPUs (AMD EPYC), summing to 52 min.", "r²SCAN+U single point with band energies, 3 runs (74 atoms, 48 k-points, bands at 29 k-points, spin-polarised): 2.0 to 3.0 min each on 16 vCPUs (AMD EPYC), summing to 7.5 min.", "Together these used 16 vCPU-hours."]}}